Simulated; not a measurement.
{"property": "formation energy and charge levels of a defect in a 2D semiconductor or insulator", "host": "monolayer MoS₂ (2H) under 2% biaxial compression", "formula": "MoS2", "defect": "an adatom of Cl", "symbol": "Cl_ad", "series": ["Adatoms on monolayer MoS₂ under 2% biaxial compression, with what is put in changing", "Cl_ad in monolayer MoS₂, with the biaxial strain changing"], "method": "Plane-wave PAW DFT in our DFT code, on a free-standing monolayer that repeats only in its plane, with no symmetry and no vibrations. r²SCAN+rVV10 made 73 rough relaxations in a cell of 48 sites at one k-point, from different sites, remade bonds, random moves and net spins, and from the lowest neutral shapes among 120 relaxations in the learned potential PET-MAD and in another. r²SCAN+rVV10 relaxed the lowest few at each charge in the main cell of 108 sites at Γ, and HSE06, which has no dispersion here, relaxed the lowest few of those, and each charge's shape at the next. r²SCAN+rVV10 also tried HSE06's lowest. rev-vdW-DF2 relaxed only r²SCAN+rVV10's lowest, or failing that HSE06's. Each of these three functionals has its own lattice, which is strained and held. Forces were brought under 0.025 eV/Å. The charges from −2 to +2 were tried. The screened hybrid is a single point on HSE06's structure. It is r²SCAN with a share of exact exchange that follows the sheet's calculated screening, from 6% at short range to 100% at long range. Spin–orbit coupling is only in the values that name it, which are single points with any moment along the normal. Each listed charge's lowest state in the main cell was tested by our DFT code's search for lower electronic states. A charged cell is corrected to a lone defect by our own form of the dielectric-slab correction (after Komsa and others, Phys. Rev. X 4, 031044), with r²SCAN+rVV10's static polarisabilities and the far atoms' potentials.", "lab_check_and_known_error": "This kind missed its lab check for levels, sites and ionisation energies, and passed it for the type of doping. The levels were measured by tunnelling in Mo and W dichalcogenides on substrates, while these sheets are free, and are themselves uncertain by 0.1 to 0.35 eV. With spin–orbit shifts added, HSE06's one-electron levels missed 21 measured depths by 0.30 eV on average (14% of the gap, against a mark of 10%), mostly by being shallower, and ordered 87% of clearly different pairs rightly. Its charge transition levels missed 12 by 0.29 eV (15%), the screened hybrid's by 0.27 (14%), and both ordered only 55% rightly. HSE06 had the measured type of doping in 24 of 26 cases, and the site, shape or spin in 10 of 14, some of them measured on thicker crystals, and two hosts' ionisation energies missed by 3% on average. Before doubtful measurements were set aside those were 25 of 29, 10 of 15 and, for three hosts, 6%. No formation energy was checked against a measurement. In r²SCAN+rVV10, and mostly in Mo and W dichalcogenides, a cell about twice as large moved formation energies and levels by 0.02 eV on average (under 1% of the mean energy or gap), though a shallow carrier's can move by 0.2. In that functional VASP repeated 49 formation energies to 0.02 eV on average (0.7% of their mean size), and 99 levels to under 0.01 eV (0.3% of the gap). In 59 cases from across this kind, a search with three times the starts found an HSE06 state that was over 0.1 eV lower (4% of a typical gap) at 10 of 195 charges, by up to 0.85 eV, though at none in a Mo or W dichalcogenide.", "definitions": "A defect counts as named while its guests stay near their sites and no other atom leaves its own by most of a bond. Other defects of the same atoms, such as swaps, weren't searched in full. Charge transition levels are thermodynamic, between the lowest shapes and spins found at each charge, and include the weakly screened energy of charging a sheet in vacuum. Of the band gaps, only the screened hybrid's and G₀W₀'s have that energy too, so a level just beyond another method's edge (a negative depth) can be inside a free sheet's gap. The screened hybrid's depths can be a few tenths of an eV too large, as its gap is mostly wider than G₀W₀'s and lacks spin–orbit coupling. A substrate or a dielectric would narrow the gap, and make donors and acceptors shallower. A carrier spreads over the cell if its mean weight on the outer half of the atoms is over 60% of that on all. A charge that is only such a carrier isn't counted, and a method that doesn't hold a charge has no value for its levels. A defect that is positive at mid-gap acts as a donor, and one that is negative as an acceptor, while a neutral one may still be a deep trap. There two charges are given where a level lies within 0.1 eV, and a neutral defect's spread carrier counts as given up. The screening length is 2π times the in-plane polarisability. One-electron levels are Kohn–Sham eigenvalues above that method's valence band, aligned by the far atoms with no charge correction. They're among the ten bands on either side of the last filled one, less those that spread over the cell. Without spin or spin–orbit coupling each holds two electrons. HSE06's solid reservoirs have r²SCAN+rVV10's cells, which are scaled to its own minimum unless they hold layers, chains or molecules. In a limit that is rich in one of the host's elements, the monolayer sets the other's, and no further compound is considered. A method in which the monolayer is unstable against its elements has no such limits. Heights count from the bent sheet, and nearest atoms are in Å from the defect's middle, with z along the normal. Moments are Hirshfeld's. A small v is a vacancy.", "notes": ["At the charge +2, r²SCAN+rVV10 didn't hold a further hole at the defect.", "At the charge -2, r²SCAN+rVV10 didn't hold a further electron at the defect."], "host_values": {"lattice_constants_Å": {"HSE06": [3.087], "r²SCAN+rVV10": [3.109], "rev-vdW-DF2": [3.107]}, "bonds_in_HSE06_Å": {"Mo–S": [2.37]}, "band_gap_eV": {"HSE06": 2.5, "screened hybrid": 3.01, "r²SCAN+rVV10": 2.03, "rev-vdW-DF2": 1.81, "r²SCAN+rVV10 with spin–orbit coupling": 1.92}, "valence_band_from_the_vacuum_eV": {"HSE06": -6.28, "screened hybrid": -6.58, "r²SCAN+rVV10": -6.1, "rev-vdW-DF2": -6.07, "r²SCAN+rVV10 with spin–orbit coupling": -6.03}, "static_screening_length_in_r²SCAN+rVV10_Å": 41.1, "formation_energy_eV_per_formula_unit": {"HSE06": -2.88, "r²SCAN+rVV10": -2.73, "rev-vdW-DF2": -2.64}}, "formation_energy_when_neutral_eV": {"from Cl₂ gas": {"HSE06": 0.78, "r²SCAN+rVV10": 0.46, "rev-vdW-DF2": 0.44}}, "energy_released_as_the_free_neutral_atom_joins_the_sheet_eV": {"HSE06": 0.52, "r²SCAN+rVV10": 0.85, "rev-vdW-DF2": 0.97}, "charge_with_the_Fermi_level_at_mid_gap": {"HSE06": "0", "screened hybrid": "0", "r²SCAN+rVV10": "0", "rev-vdW-DF2": "0 or -1"}, "charges_stable_within_the_gap": {"HSE06": [1, 0, -1], "screened hybrid": [1, 0, -1]}, "charge_transition_levels": [{"transition": "(+1/0)", "from_the_vacuum_eV": {"HSE06": -5.86, "screened hybrid": -5.94, "r²SCAN+rVV10": -5.91, "rev-vdW-DF2": -5.99, "r²SCAN+rVV10 with spin–orbit coupling": -5.92}, "above_the_valence_band_eV": {"HSE06": 0.42, "screened hybrid": 0.64, "r²SCAN+rVV10": 0.19, "rev-vdW-DF2": 0.08, "r²SCAN+rVV10 with spin–orbit coupling": 0.12}, "below_the_conduction_band_eV": {"HSE06": 2.08, "screened hybrid": 2.38, "r²SCAN+rVV10": 1.84, "rev-vdW-DF2": 1.73, "r²SCAN+rVV10 with spin–orbit coupling": 1.81}}, {"transition": "(0/-1)", "from_the_vacuum_eV": {"HSE06": -4.87, "screened hybrid": -4.93, "r²SCAN+rVV10": -4.96, "rev-vdW-DF2": -5.11, "r²SCAN+rVV10 with spin–orbit coupling": -4.96}, "above_the_valence_band_eV": {"HSE06": 1.41, "screened hybrid": 1.65, "r²SCAN+rVV10": 1.14, "rev-vdW-DF2": 0.96, "r²SCAN+rVV10 with spin–orbit coupling": 1.07}, "below_the_conduction_band_eV": {"HSE06": 1.09, "screened hybrid": 1.36, "r²SCAN+rVV10": 0.89, "rev-vdW-DF2": 0.85, "r²SCAN+rVV10 with spin–orbit coupling": 0.85}}], "agreement_of_the_methods": "HSE06, r²SCAN+rVV10 and rev-vdW-DF2 agree on the sign of the formation energy from the elements, and span 0.34 eV, or 44% of the largest. HSE06, screened hybrid, r²SCAN+rVV10 and rev-vdW-DF2 agree on its charge at mid-gap, though a level lies close to there. From the vacuum, the 4 functionals' (+1/0) levels span 0.13 eV, or 5% of HSE06's gap. From the vacuum, the 4 functionals' (0/-1) levels span 0.24 eV, or 10% of HSE06's gap.", "states": [{"charge": 1, "method": "HSE06", "net_spin_μB": 0, "structure": "One Cl lies 1.89 Å beyond the sheet's outer plane of atoms, in line with a site of S along the normal, with 1 S at 1.99 Å.", "Bader_charges_e": ["Cl -0.13"], "one_electron_levels_in_the_gap_eV": {"HSE06": ["1.57: empty, 44% on S, 32% on Mo, 24% on Cl"], "r²SCAN+rVV10 with spin–orbit coupling": ["0.95 (×2): empty"]}, "charge_correction_eV": 0.84, "nearest_atoms": ["Cl 0.00 0.00 3.47", "S 0.00 0.00 1.48", "S 3.11 0.00 1.59", "S 1.56 -2.70 1.59", "S 1.55 2.70 1.59", "S -1.57 -2.70 1.59", "S -3.12 0.00 1.59", "S -1.56 2.70 1.59"]}, {"charge": 0, "method": "HSE06", "net_spin_μB": 1, "structure": "One Cl lies 2.42 Å beyond the sheet's outer plane of atoms, in line with a site of S along the normal, with 1 S at 2.45 Å.", "largest_moments_μB": ["Cl 0.55", "S 0.21"], "Bader_charges_e": ["Cl -0.30"], "one_electron_levels_in_the_gap_eV": {"HSE06": ["1.45: down, empty, 44% on Cl, 33% on S, 23% on Mo"], "r²SCAN+rVV10 with spin–orbit coupling": ["0.08: filled", "0.94: empty"]}, "nearest_atoms": ["Cl 0.00 0.00 3.99", "S -0.01 0.00 1.54", "S 1.54 -2.68 1.57", "S 3.09 0.00 1.57", "S 1.54 2.69 1.57", "S -1.56 -2.68 1.57", "S -1.55 2.69 1.57", "S -3.10 0.00 1.57"]}, {"charge": -1, "method": "HSE06", "net_spin_μB": 0, "structure": "One Cl lies 2.47 Å beyond the sheet's outer plane of atoms, in a hollow, with 3 S at 3.03 Å. No covalent bond's length joins the Cl to the sheet.", "Bader_charges_e": ["Cl -0.70"], "one_electron_levels_in_the_gap_eV": {"HSE06": ["0.55 (×2): filled, 87% on Cl, 8% on S, 5% on Mo", "0.70: filled, 67% on Cl, 19% on S, 15% on Mo"], "r²SCAN+rVV10 with spin–orbit coupling": ["0.51 (×2): filled", "0.60 (×2): filled", "0.64 (×2): filled"]}, "charge_correction_eV": 1.07, "nearest_atoms": ["Cl 0.00 0.00 4.05", "S 0.00 -1.78 1.59", "S -1.54 0.89 1.59", "S 1.54 0.89 1.59", "S -3.08 -1.78 1.58", "S 3.09 -1.78 1.58", "S 0.00 3.56 1.58", "Mo -1.53 -0.88 0.02", "Mo 1.54 -0.88 0.02", "Mo 0.00 1.78 0.02"], "next_states_found": [{"higher_by_eV": {"HSE06": 0.12}, "net_spin_μB": 0, "structure": "One Cl lies 2.60 Å beyond the sheet's outer plane of atoms, in line with a site of Mo along the normal, with 3 S at 3.14 Å and 1 Mo at 4.17 Å. No covalent bond's length joins the Cl to the sheet."}]}], "run_times": ["r²SCAN+rVV10 single point in our DFT code (48 atoms): 12 s on 4 vCPUs (AMD EPYC).", "r²SCAN+rVV10 rough relaxations of the search, up to eight in turn, in our DFT code, 16 runs (49 atoms): 52 to 5,082 s each on 4 vCPUs (AMD EPYC, AMD EPYC 9755).", "relaxations with a learned potential, and not DFT (49 atoms): 8 s on one shared H100.", "relaxations with the learned potential PET-MAD, and not DFT (49 atoms): 171 s on 16 vCPUs (AMD EPYC).", "r²SCAN+rVV10 single point in our DFT code, 5 runs (108 to 109 atoms): 25 to 91 s each on 16 vCPUs (AMD EPYC, AMD EPYC 9755, Intel Xeon 6975P-C).", "r²SCAN+rVV10 relaxation in our DFT code, 9 runs (109 atoms): 26 to 2,286 s each on 16 vCPUs (AMD EPYC, AMD EPYC 9755, Intel Xeon 6975P-C).", "HSE06 single point in our DFT code (108 atoms): 11 s on one H200.", "HSE06 relaxation in our DFT code, 8 runs (109 atoms): 13 to 37 s each on one H200.", "HSE06 search for a lower electronic state in our DFT code, 3 runs (109 atoms): 24 to 34 s each on one H100.", "r²SCAN+rVV10 search for a lower electronic state in our DFT code, 3 runs (109 atoms): 207 to 357 s each on 16 vCPUs (AMD EPYC 9755, Intel Xeon 6975P-C).", "screened hybrid single point in our DFT code (108 atoms): 22 s on one H200.", "screened hybrid single point with a search for a lower electronic state in our DFT code, 3 runs (109 atoms): 29 to 61 s each on one H100.", "rev-vdW-DF2 single point in our DFT code (108 atoms): 20 s on 16 vCPUs (AMD EPYC).", "rev-vdW-DF2 relaxation with a search for a lower electronic state in our DFT code, 3 runs (109 atoms): 70 to 150 s each on 16 vCPUs (AMD EPYC 9755, Intel Xeon 6975P-C).", "r²SCAN+rVV10 spin–orbit single point in our DFT code (108 atoms): 13 s on one H200.", "r²SCAN+rVV10 spin–orbit single point with a search for a lower electronic state in our DFT code, 3 runs (109 atoms): 16 to 24 s each on one H100."]}